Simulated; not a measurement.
{"film": "amorphous In–Sn oxide (In:Sn = 5:1)", "defect": "one added H", "series": "Added H atoms in amorphous In–Sn oxide (In:Sn = 5:1), from site to site", "method": "Plane-wave PAW DFT in our DFT code, at the one k-point (¼, ¼, ¼) and at the film's own fixed lattice. r²SCAN found the structures, with the middle of a smooth cutoff at 330 eV in the searches and then at 540 eV. HSE06, DD-PBE0 and HISS are single points at those structures, at 510 eV. DD-PBE0 has 1/ε∞ = 0.242 of exact exchange, by the film's calculated ε∞, and HISS is a double range-separated hybrid. An even number of electrons was relaxed without spin, and then tested for a lower magnetic state in r²SCAN, but in the hybrids only at saddles with a narrow gap. \"HSE06, relaxed\" is no single point, but has each structure converged again in HSE06. At each charge DFT relaxed starting structures about the site, and for a full shell that stayed there a learned potential proposed more. The lowest form at the site was taken, which needn't be the lowest in the cell. Where hops were searched, it then settled, step by step, into any lower minimum that it reaches with its electrons kept, either over less than 0.2 eV or, if that minimum is no hop away, by a way no higher than its lowest hop. Values are for the settled form unless they say otherwise. H was searched throughout one sphere, of radius 3.5 Å about an O, so its forms lie at different places. At +1 it's a hydroxyl. At −1 it was searched as H⁻ on metal, and separately as a hydroxyl beside two electrons that metals trap within 4.2 Å of the H, and a level takes the lower of those in each method unless it says otherwise. That second search mostly began by drawing two metals together as the O between them made way, or by making room for a lone pair on any Sn, Sb or Ge. It had no learned potential, hops or settling, so how fast its form arises is unknown, and charge 0 wasn't started from it. A formation energy has the Fermi level at the conduction edge, counts O from ½O₂ and H from ½H₂ at rest, and has Kumagai and Oba's correction for a charge's images. A level (q/q′) is the Fermi level at which those charges tie. Levels are counted from the same method's conduction edge in the perfect cell, with its atoms at rest, so a negative one is in the gap and a positive one in the band. That edge is at Γ, from a 2×2×2 mesh. Electrons that spread over more than a quarter of the atoms are the band's, and give no value. Atoms' shares and charges, lengths and harmonic wavenumbers are r²SCAN's. A free energy adds the ideal gas and three modes for each atom that comes or goes, and no other change in the film's vibrations or edges. To see whether the glass itself had relaxed, each full shell's form was undone, with any missing O put back in the best of up to 25 holes. A form one hop away wasn't, and may include such a gain. It's the end of one of the lowest few hops, and others may end lower. A metal counts as bonded to O and to H within 2.65 and 2.45 Å for In and 2.6 and 2.35 Å for Sn. A bond to O is broken or made if it passes that by 0.15 Å on both sides. Coordinates are in Å from the O, the vacant site, the H or the middle of two H.", "film's_making": "The film is modelled by 6 cubic and periodic cells of 155 atoms, with no surface and no hydrogen of their own. They're fully oxidised (In at +3, Sn at +4), so no cation dopes them, and they have no carriers. A learned potential cooled each from a melt, at 30 K/ps from 1,900 to 700 K, at no pressure. Its cations began mixed at random, and cells so small can't show whether they would separate. 3 more of this film's cells were dropped for beginning to crystallise. r²SCAN relaxed the cells to zero pressure, though a cube keeps a shear stress, mostly of 1 to 2 GPa, and aged them: it put a vacancy (neutral, and +2) or a proton at each O, or a hydride beside each metal atom, relaxed, undid that and relaxed again, and kept forms that were over 0.04 eV lower with no O–O or metal–metal bond. A wider search can still find lower ones. A sputtered or ALD film isn't made so, and its structure may differ.", "known_errors": "A random sample of defects was repeated, across some tens of amorphous oxides of In or Sn with various other cations. At the same structures, 34 r²SCAN levels differed in VASP by 0.03 eV, and 70 formation energies by 0.05 (root mean squares; 2 and 4% of the gap). From each method's conduction edge, 136 levels lay on average 0.53 eV higher in r²SCAN than in the RPA with G₀W₀'s edge, and 0.38 higher in HSE06 (20 and 14% of G₀W₀'s gap). DD-PBE0's and HISS's differed from the RPA's by 2 and 4% of it (root mean squares), though their gaps are 19 and 23% wider. None of those was a one-electron level, or that of a hydroxyl's own search. At 16 sites in ten oxides with other cations than In, Ga and Zn, about 50% more starts were added to r²SCAN's search for a hydroxyl at −1. Fourteen kept their energy within 0.05 eV. One came out 0.09 eV higher, and one 0.74 lower, which lowers its level by about a third of r²SCAN's gap. The following tests are of the same methods in amorphous In–Ga–Zn oxides. At 34 sites r²SCAN's search was repeated with twice the effort and another seed. Of their 60 forms, 49 kept their energy within 0.05 eV. Seven came out lower, by up to 0.4 eV (about 30% of r²SCAN's gap), and four higher, by up to 0.75. Forms in five compositions were relaxed again in cells eight times as large, in r²SCAN at the lower cutoff and with no new search. Some bare vacancies then gave their electrons to the band, and fell by 0.4 to 1.5 eV (30% of r²SCAN's gap or more), so the small cell can hold forms that a film wouldn't. They were all three neutral ones whose filled level lay within 0.3 eV of the conduction edge, three of 13 from there to 0.7, and seven of nine at +1 within 0.6, but none of 13 deeper forms. With electrons kept at the defect, 39 levels moved by 0.05 eV (root mean square; 4% of that gap), and 81 formation energies by 0.06, but 20 others, in which more than five atoms move over 0.5 Å, by 0.18 (15%). Those tests were made before the hydroxyl was searched at −1. With about twice the starts its energy stayed within 0.05 eV at 17 of 24 sites, fell at six, by up to 0.3 eV (about 25% of r²SCAN's gap), and rose at one, by 0.4. A site then also starts from the whole cell's other minima, which lowered about one in eight, by a median of 0.3 eV and up to 1.2. Others may be missed by as much. In cells eight times as large, 20 forms with two electrons trapped beside one H were relaxed again too. Five of the nine whose filled level lay over r²SCAN's conduction edge or within 0.3 eV of it gave them to the band, but none of 11 deeper ones. With their electrons kept, their levels moved by 0.05 eV (root mean square; 3% of r²SCAN's gap). With the hydroxyl, 13 r²SCAN levels differed in VASP by 0.02 eV (2% of the gap), and 11 lay on average 0.57 eV over the RPA's, HSE06's 0.36 over, DD-PBE0's 0.04 under and HISS's 0.06 over (19, 12, 1 and 2% of G₀W₀'s gap). The correction for images puts its whole charge at the H, which by a model of two point charges lowers its level by about 0.02 eV.", "lab_check": "Nothing that this method gives for defects in this film has been checked against measurements. Against six measured amorphous oxides with Sn or Mg, HSE06's gaps were on average 31% too narrow, and HISS's and DD-PBE0's 12 and 15% off (root mean squares). What follows is of the same method in oxides of In, Ga and Zn alone. We found no measured thermodynamic level or formation energy of this defect in an amorphous film, so those and their trends with composition are unchecked. r²SCAN and HSE06 make H a shallow donor in crystalline ZnO, In₂O₃ and β-Ga₂O₃, as H or muonium is observed to be, while DD-PBE0 and HISS put its (+1/−1) level 0.3 eV under β-Ga₂O₃'s conduction edge. In dense amorphous InGaZnO₄ each method makes the lowest H⁺ stabler than the lowest H⁻ up to the conduction edge, in all eight cells, and in HSE06 no neutral atom was stable at any of 58 sites, as measured carriers and muons imply. A hydroxyl beside two trapped electrons, which was searched after that check, is stabler than the cell's lowest H⁺ at the edge in one of them in DD-PBE0 and HISS, and in none in r²SCAN or HSE06. With no bar set, H⁻'s filled level there (at the 50 or so sites where it stood out from the valence band) was on average 27% shallower in HSE06 than a measured state that grows with H but may be OH's, and 3 to 6% deeper in HISS and DD-PBE0. Five of hydrogen's harmonic wavenumbers in crystalline ZnO and In₂O₃ were 5.3% from measured ones in r²SCAN (root mean square, with the stretches' anharmonicity taken out), which just misses our bar of 5%. HSE06's gap of amorphous InGaZnO₄ is 21% under measured ones, and DD-PBE0's and HISS's are 8 to 9% over.", "cell": {"atoms": "In50 Sn10 O95", "side_Å": 12.66, "film's_density_g/cm³": 6.92}, "site": "cell 5, site 86, an O that was chosen at random, apart from its cell's others", "cell's_gap_eV": {"r²SCAN": 1.1, "HSE06": 2.04, "DD-PBE0": 2.65, "HISS": 2.99, "HSE06, relaxed": 2.08}, "calculated_static_permittivity_in_the_correction": 17.0, "charges": [{"charge": "+1", "starting_structures": "53, of which 10 went to another place or bonding", "hydrogen_is": "a hydroxyl", "hydrogen": [{"nearest_O_Å": 0.974, "next_O_Å": 2.32, "between_those_O_Å": 2.78, "nearest_O's_metals": "In at 2.21 Å (5 O), In at 2.24 Å (5 O), In at 2.47 Å (5 O)", "Bader_charge_e": 0.58}], "from_the_chosen_site_Å": 3.02, "film's_change": {"furthest_move": "In by 0.23 Å"}, "atoms_within_3.5_Å_xyz": "H 0.00 0.00 0.00; O 0.79 0.11 0.57; O 0.24 -1.97 -1.19; O -2.49 -0.14 -0.09; In 2.25 -1.17 -0.49; In 1.18 2.30 0.78; In 0.25 -0.84 2.79; O -0.76 2.42 1.55; O -1.68 -0.16 2.47; Sn -2.41 1.32 1.27; In -1.96 -2.28 -0.53; O -1.08 0.66 -2.86; In -0.32 -1.22 -3.12; O 1.92 1.25 -2.47; O 0.55 3.24 -0.98", "H's_wavenumbers_cm⁻¹": [3620, 897, 809], "formation_energy_eV": {"r²SCAN": -1.19, "HSE06": -1.05, "DD-PBE0": -0.78, "HISS": -0.66, "HSE06, relaxed": -1.01}, "of_which_the_images'_correction_in_r²SCAN_eV": 0.1, "a_lower_form_one_hop_away": {"hop": "the proton moves to another O", "barrier_in_r²SCAN_eV": 0.78, "formation_energy_eV": {"r²SCAN": -1.29, "HSE06": -1.2, "DD-PBE0": -0.93, "HISS": -0.82, "HSE06, relaxed": -1.17}}, "to_add_for_a_free_energy_eV": {"for its H, against 0.05 bar of H₂": {"100 °C": 0.45, "250 °C": 0.57}}}, {"charge": "0", "searched_without": "any start from the hydroxyl beside trapped electrons, which with one electron may be a form too, and the lowest", "starting_structures": "2, of which 2 gave electrons to the conduction band", "no_form": "r²SCAN found none here, and the hybrids weren't tried."}, {"charge": "−1", "searched_as": "H⁻ on metal", "starting_structures": "45, of which 13 gave electrons to the conduction band and 2 went to another place or bonding", "hydrogen_is": "H on metal", "hydrogen": [{"nearest_O_Å": 2.264, "its_metals": "In at 1.92 Å (5 O), In at 1.96 Å (4 O)", "Bader_charge_e": -0.42}], "from_the_chosen_site_Å": 2.65, "film's_change": {"furthest_move": "O by 0.42 Å"}, "atoms_within_3.5_Å_xyz": "H 0.00 0.00 0.00; In 1.29 -1.38 0.29; In -1.27 0.23 1.48; O 0.33 2.20 -0.43; O 0.00 -1.32 2.14; O -0.72 -2.41 -0.20; O 2.69 0.14 -0.17; O -2.81 0.09 0.10; Sn 1.98 1.57 -1.42; In -2.28 -1.31 -1.32; O -1.44 0.49 -2.66; O 1.74 0.08 -2.71; O -1.27 2.21 2.00; In -1.12 2.61 -1.99", "H's_wavenumbers_cm⁻¹": [1240, 1086, 649], "highest_filled_Kohn–Sham_level_with_over_8%_on_H,_where_near_or_over_the_valence_edge_eV": {"r²SCAN": -0.54, "HSE06": -1.29, "DD-PBE0": -1.9, "HISS": -2.06, "HSE06, relaxed": -1.37}, "formation_energy_eV": {"r²SCAN": 1.77, "HSE06": 1.6, "DD-PBE0": 1.33, "HISS": 1.16, "HSE06, relaxed": 1.57}, "of_which_the_images'_correction_in_r²SCAN_eV": 0.09, "to_add_for_a_free_energy_eV": {"for its H, against 0.05 bar of H₂": {"100 °C": 0.3, "250 °C": 0.42}}}, {"charge": "−1", "searched_as": "a hydroxyl beside two trapped electrons", "starting_structures": "112, of which 90 gave electrons to the conduction band, 3 went to another place or bonding and 1 trapped their charge elsewhere in the film", "hydrogen_is": "a hydroxyl", "hydrogen": [{"nearest_O_Å": 1.015, "next_O_Å": 1.45, "between_those_O_Å": 2.46, "nearest_O's_metals": "In at 2.09 Å (6 O), In at 2.11 Å (5 O)", "Bader_charge_e": 0.63}], "trapped_electrons": {"of_the_highest_filled_level": "Sn with 4 O has 22% (and gains 0.85 e), In with 5 O has 8% (and gains 0.26 e)", "closest_of_those_metals": "Sn–In at 3.06 Å, against 3.62 in the perfect film"}, "from_the_chosen_site_Å": 2.4, "film's_change": {"furthest_move": "O by 2.21 Å", "move_over_0.5_Å": "4 O and 1 Sn", "bonds_broken": "4 In–O and 1 Sn–O", "bonds_made": "3 In–O"}, "atoms_within_3.5_Å_xyz": "H 0.00 0.00 0.00; O 0.06 -0.70 0.74; O -0.01 1.08 -0.97; Sn 1.53 0.34 -2.07; In -1.79 -0.97 1.72; In 0.80 -2.62 0.40; In 0.05 2.10 1.87; O -1.77 1.07 2.03; O 2.17 -1.72 -1.09; In -1.85 1.38 -1.91; O 2.04 1.53 1.63; O -1.99 -0.73 -2.55; O -3.22 -1.05 0.23; O 3.05 1.22 -0.99", "H's_wavenumbers_cm⁻¹": [2653, 1263, 1002], "trapped_electrons'_Kohn–Sham_level_eV": {"r²SCAN": -0.07, "HSE06": -0.55, "DD-PBE0": -1.14, "HISS": -1.06, "HSE06, relaxed": -0.69}, "formation_energy_eV": {"r²SCAN": 1.43, "HSE06": 1.24, "DD-PBE0": 0.97, "HISS": 1.03, "HSE06, relaxed": 1.2}, "of_which_the_images'_correction_in_r²SCAN_eV": 0.09, "to_add_for_a_free_energy_eV": {"for its H, against 0.05 bar of H₂": {"100 °C": 0.42}}, "relaxed_at_+1,_in_r²SCAN_at_the_lower_cutoff": {"over_the_form_given_at_+1_eV": 1.8, "film's_furthest_atom_from_its_first_place_Å": 2.09}}], "level_(+1/−1)_from_the_conduction_edge_eV": {"r²SCAN": 1.31, "HSE06": 1.15, "DD-PBE0": 0.87, "HISS": 0.85, "HSE06, relaxed": 1.1}, "that_level_with_each_form_at_−1_eV": {"searched as H⁻ on metal": {"r²SCAN": 1.48, "HSE06": 1.33, "DD-PBE0": 1.05, "HISS": 0.91, "HSE06, relaxed": 1.29}, "searched as a hydroxyl beside two trapped electrons": {"r²SCAN": 1.31, "HSE06": 1.15, "DD-PBE0": 0.87, "HISS": 0.85, "HSE06, relaxed": 1.1}}, "that_level_with_the_lower_forms_one_hop_away_eV": {"r²SCAN": 1.36, "HSE06": 1.22, "DD-PBE0": 0.95, "HISS": 0.92, "HSE06, relaxed": 1.18}, "stable_charge_at_the_conduction_edge,_before_any_hop": {"r²SCAN": "+1", "HSE06": "+1", "DD-PBE0": "+1", "HISS": "+1", "HSE06, relaxed": "+1"}, "those_methods_agree_on_it": true, "notes": ["In the second form at −1, in r²SCAN, the highest filled level lies over the conduction edge or within 0.3 eV of it, so in a larger cell the band may take its electrons."], "note_on_the_runs": "A run of rough relaxations has up to four, with the time of all and the steps of the longest.", "run_times": ["rough r²SCAN relaxations of a search, in our DFT code, 62 runs (155 to 156 atoms): 66 to 2,707 s each on 4 vCPUs (AMD EPYC, Intel Xeon).", "relaxations with a learned potential, and not DFT, 2 runs (156 atoms): 6 s each on one shared H100.", "r²SCAN relaxation and single point, in our DFT code, 4 runs (155 to 156 atoms): 172 to 404 s each on 8 vCPUs (AMD EPYC, Intel Xeon).", "single points in HSE06, DD-PBE0, HISS, with the search for lower states, in our DFT code, 4 runs (155 to 156 atoms): 40 to 53 s each on one H100.", "HSE06 relaxation and single point, in our DFT code, 4 runs (155 to 156 atoms): 21 to 24 s each on one H100.", "r²SCAN force constants by finite differences, in our DFT code, 3 runs (156 atoms): 227 to 934 s each on 8 vCPUs (Intel Xeon).", "the molecule H₂ in each method, in our DFT code (2 atoms): 97 s on 8 vCPUs (AMD EPYC).", "single points in r²SCAN, HSE06, DD-PBE0, HISS, with the search for lower states, in our DFT code (155 atoms): 112 s on one H100.", "single points in HSE06, with the search for lower states, in our DFT code (155 atoms): 33 s on one H100."]}